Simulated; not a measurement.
{"formula": "La2MgIr4Sb3", "space_group": "P-4m2", "property": "Bader charges", "method": {"name": "r²SCAN, with Bader's analysis of the density", "program": "our DFT code", "known_error": "In our tests on over 100 crystals, our DFT code's and VASP's mean charges of an element differed by 0.01 e in the median, and by about 0.3 e at most, in perchlorates, where our DFT code's match a calculation with all the electrons."}, "notes": ["Sites are numbered by element in the order of the structure's list, and are given only where an element's atoms differ by 0.05 e or more.", "A Bader charge is not an oxidation state: in a salt it's usually smaller, and in an alloy it also counts how the atoms share the space.", "Our own script averages the atoms' charges, and gives any maximum of the density on a bond between two like atoms of a non-metal or metalloid to those atoms.", "Electrons between the atoms, as in an electride, count as an atom's unless the density has a maximum there.", "The values leave out spin–orbit coupling."], "structure": {"cell": {"a": 4.346, "c": 11.242}, "sites": [["La", "2g", 0, 0.5, 0.246], ["Mg", "1a", 0, 0, 0], ["Ir", "1c", 0.5, 0.5, 0.5], ["Ir", "1d", 0, 0, 0.5], ["Ir", "2g", 0, 0.5, 0.8616], ["Sb", "1b", 0.5, 0.5, 0], ["Sb", "2g", 0, 0.5, 0.6334]], "relaxed_in": "r²SCAN", "starting_structure": "a calculated one from the Alexandria database"}, "values": {"mean_charges_e": {"La": 1.61, "Mg": 1.56, "Ir": -1.33, "Sb": 0.18}, "charges_of_unlike_sites_e": {"Ir1": -0.85, "Ir2": -0.88, "Ir3": -1.8, "Sb1": -0.1, "Sb2": 0.33}, "mean_basin_volumes_Å3": {"La": 21.5, "Mg": 5.8, "Ir": 25.2, "Sb": 20.9}}, "ground_state": {"method": "r²SCAN", "program": "our DFT code", "energy_above_hull_meV_per_atom": 39, "magnetic_order": "none"}, "run_times": {"this_property": ["Our DFT code, r²SCAN single point with Bader charges (10 atoms, 384 k-points): 50 s on 4 vCPUs (AMD EPYC)."]}}